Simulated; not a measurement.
{"formula": "LaYZn2As2O2", "space_group": "P4mm", "property": "point defect", "of": {"defect": "Zr on Y's site"}, "method": {"name": "DD-RSH-CAM supercell at one k-point, with the atoms held where r²SCAN left them after a search in PBEsol, and corrected for its size", "program": "VASP 6.6.1, with our DFT code for the band gap and the permittivities, and pydefect 0.10.1 for the correction", "known_error": "Seventeen donors' levels were 0.19 eV from measured ones on average, but the six deeper than 0.1 eV were 0.4 off and the worst 1.7."}, "notes": ["Charges from +1 to −1 were calculated, in a supercell of 64 atoms whose images lie 11.4 Å apart. There, at one mean-value k-point, away from Γ, VASP relaxed seven defect structures with PBEsol, and then, with r²SCAN, the best at each charge that the defect held. A relaxation stops, often at its first step in the second functional, once it is predicted to gain under 4 meV more in the first or 8 meV in the second, and that gain is counted. One that runs out of steps may have up to 50 meV left. The size correction (after Kumagai and Oba) uses a static permittivity of 19 to 28 by axis.", "VASP then ran DD-RSH-CAM on three of the defect's structures and on the perfect cell, with the atoms held. Those are the states that were stable in r²SCAN or might become so, with any other spin that lay lowest in PBEsol but that neither of the two could hold, and the hybrid hasn't tested any other charge. The valence-band top is the perfect cell's highest level, moved by r²SCAN's step from its k-point to the true top, and the gap of 1.8 eV is DD-RSH-CAM's by our DFT code. DD-RSH-CAM's share of exact exchange falls from 100% at short range to 11% at long range, which is the inverse of the crystal's electronic permittivity, and is half way between at 0.4 Å.", "Only the nearest neighbours are listed, so longer bonds may be left out.", "In our tests on nine oxides of Zn, Cd or main-group metals, DD-RSH-CAM's gap was always wider than the measured one, by 0.7 eV on average. So this gap may be too wide, and levels may lie nearer one edge or both than is given.", "The remaining notes are on the crystal's structure and ground state.", "The gap in r²SCAN is typically 20 to 30% too narrow, by our tests."], "caution": "Some of these results are doubtful; see the notes after them.", "values": {"host_band_gap_eV": 1.78, "stable_charges": [1, 0], "transition_levels": [{"charges": "+1/0", "above_valence_band_eV": 1.34, "below_conduction_band_eV": 0.45}]}, "structure": {"cell": {"a": 4.014, "c": 9.005}, "sites": [["La", "1a", 0, 0, 0], ["Y", "1b", 0.5, 0.5, 0.2555], ["Zn", "2c", 0.5, 0, 0.6294], ["As", "1a", 0, 0, 0.456], ["As", "1b", 0.5, 0.5, 0.8042], ["O", "2c", 0.5, 0, 0.1415]], "relaxed_in": "r²SCAN", "starting_structure": "a calculated one from the Open Quantum Materials Database"}, "ground_state": {"method": "r²SCAN", "program": "our DFT code", "energy_above_hull_meV_per_atom": 10, "magnetic_order": "none"}, "notes_on_the_results": {"notes": ["As the Fermi level rises through the gap, the defect's charge goes from +1 to 0. (+1/0) lies 1.34 eV above the valence-band top and 0.45 eV below the conduction-band bottom. No negative state was found to be stable in the gap.", "Counting from the valence-band top, the study from r²SCAN's energies, in HSE06's gap of 1.6 eV, has (+1/0) at 1.24 eV. That puts (+1/0) 0.33 eV below HSE06's conduction-band bottom.", "At a charge of +1, it has 4 O at 2.08 Å, where Y had 4 O at 2.25 Å. At a charge of 0, with one unpaired electron and 76% of the atoms' spin on one Zr, it has 4 O at 2.11 Å, where Y had 4 O at 2.25 Å.", "At a charge of +1, DD-RSH-CAM leaves a force of 0.8 eV/Å, net of any in the perfect cell, on an atom, so that state might gain up to some tenths of an eV by relaxing.", "Where Zr has a partly filled d or f shell, its levels are less sure, since its structures and spins come from semilocal functionals, and a hybrid too can misplace such a shell. At a charge of −1 the extra electrons spread widely from each of the search's usual starting structures that settled in PBEsol, whose conduction band lies too low. So two distorted starting structures were relaxed again at a k-point where that band lies 0.29 eV higher. None gave a settled structure with those electrons localised in the gap. A DX centre isn't ruled out."]}, "run_times": {"this_property": ["Our DFT code, r²SCAN DFPT permittivity and Born charges with their ground state (8 atoms, 144 k-points, 486-point k-mesh for the density and further k-points of its own for the field's response): 63 s on 16 vCPUs (AMD EPYC).", "Our DFT code, RPA@r²SCAN dielectric matrix at one q-point with its ground state (8 atoms, 4 k-points, 1,302 empty bands, 150 eV screening cutoff): 29 s on 16 vCPUs (Intel Xeon).", "Our DFT code, DD-RSH-CAM single point (8 atoms, 147 k-points): 67 s on 16 vCPUs (Intel Xeon).", "Our DFT code, DD-RSH-CAM's screened stand-in single point with band energies (8 atoms, 147 k-points, bands at 1 k-point): 1.9 min on 16 vCPUs (Intel Xeon).", "Our DFT code, r²SCAN single point (8 atoms, 64 k-points): 22 s on 4 vCPUs (Intel Xeon).", "Our DFT code, HSE06 single point with band energies (8 atoms, 147 k-points, bands at 1 k-point): 1.8 min on 16 vCPUs (Intel Xeon).", "Our DFT code, r²SCAN single point with band energies (8 atoms, 128 k-points, bands at 4 k-points): 14 s on 4 vCPUs (Intel Xeon).", "Our DFT code, r²SCAN DFPT Γ-point phonons, permittivity and Born charges with their ground state (8 atoms, 144 k-points, 486-point k-mesh for the density and further k-points of its own for the field's response): 90 s on 16 vCPUs (Intel Xeon).", "pydefect, finite-size charge corrections, 11 runs: 1 to 4 s each on 4 vCPUs, summing to 28 s.", "Its runs, timed or not, include those on the perfect crystal, and the semilocal search for the defect's structures."]}}